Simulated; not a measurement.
{"formula": "Sc2IrPtAl4", "space_group": "Amm2", "property": "orbital make-up of the electronic states", "method": {"name": "r²SCAN, with Löwdin's projections of the states", "program": "our DFT code", "known_error": "In our tests on 61 crystals, our DFT code and VASP agreed within 0.05 eV on a centre and 1 point on a share nine times in ten, but another choice of orbitals often changes a share by 10 to 60% of itself, and typically moves a centre by 0.1 eV, or by 0.3 for an early metal's d and 0.7 for a metal's p."}, "notes": ["Our DFT code projects the states on free atoms' orbitals, made orthogonal by Löwdin's method, and our own script averages over energy, so counts and shares are approximate.", "A shell's centre is the mean energy of the middle 80% of its filled states, over all its element's atoms, and its marks are the means around their 10% and 90% points. Its count includes its share of the bonds, so a formally empty shell has one too.", "Energies are from the Fermi level, and states are counted down to −12 eV, or −17 for Sc 3d and Al 3p. A shell may have gaps between its marks, so its centre is a mean and needn't be a level. Weight in a distant band can pull a mark far out, and the centre too.", "Densities of states are of both spins, and are converged to about 5%, except beside narrow peaks and in dips. Those at the Fermi level are averaged over about 0.1 eV, so beside a steep edge they take in its tail.", "The rest of the states lies in shells that aren't named, such as most elements' outer s, or in no orbital, as between the atoms. Most metals' empty p shells aren't projected on, so their neighbours' counts and shares take in part of that weight.", "The d shell of Sc is wide enough to take in part of the neighbours' states, so its weight in the filled states and at the Fermi level can be too high.", "These states are calculated without spin–orbit coupling, which would split Ir 5d and Pt 5d."], "structure": {"cell": {"a": 6.916, "b": 4.138, "c": 9.657}, "sites": [["Sc", "2a", 0, 0, 0], ["Sc", "2b", 0.5, 0, 0.1429], ["Ir", "2a", 0, 0, 0.2812], ["Pt", "2b", 0.5, 0, 0.8606], ["Al", "4c", 0.1966, 0, 0.715], ["Al", "4c", 0.3002, 0, 0.4273]], "relaxed_in": "r²SCAN", "starting_structure": "a calculated one from the Open Quantum Materials Database"}, "values": {"filled_shells": {"Sc 3d": {"electrons_per_atom": 1.8, "centre_eV": -2.11, "lower_mark_eV": -5.5, "upper_mark_eV": -0.2}, "Ir 5d": {"electrons_per_atom": 8.2, "centre_eV": -3.07, "lower_mark_eV": -4.8, "upper_mark_eV": -1.4}, "Pt 5d": {"electrons_per_atom": 9.0, "centre_eV": -4.29, "lower_mark_eV": -5.7, "upper_mark_eV": -2.5}, "Al 3p": {"electrons_per_atom": 2.3, "centre_eV": -3.29, "lower_mark_eV": -7.0, "upper_mark_eV": -0.5}}, "states_at_the_fermi_level_per_eV_per_atom": 0.52, "mean_states_per_eV_per_atom_in_ranges_from_the_fermi_level": {"−1.5 to 0 eV": 0.55, "−0.3 to 0 eV": 0.54, "0 to 0.3 eV": 0.45, "0 to 1.5 eV": 0.43}, "shares_at_the_fermi_level_percent": {"Sc 3d": 41, "Al 3p": 34, "Ir 5d": 9, "Pt 5d": 4, "the rest": 12}, "states_at_the_fermi_level_per_eV_per_atom_of_its_element": {"Sc 3d": 0.86, "Ir 5d": 0.36, "Pt 5d": 0.17, "Al 3p": 0.35}}, "ground_state": {"method": "r²SCAN", "program": "our DFT code", "energy_above_hull_meV_per_atom": 40, "magnetic_order": "none"}, "notes_on_the_results": {"notes": ["Within 1.5 eV of the Fermi level the density of states, per eV and atom and averaged over about 0.1 eV, is highest (1.05) at the upper end of that range. Within 1.5 eV of the Fermi level it is lowest (0.24) at +0.70 eV."]}, "run_times": {"this_property": ["Our DFT code, r²SCAN single point with density of states (8 atoms, 405 k-points, 2,890-point k-mesh for the density of states): 25 s on 16 vCPUs (AMD EPYC)."]}}